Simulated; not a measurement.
{"formula": "Y2FePtC", "space_group": "P4/mmm", "property": "magnetic ground state among collinear orders", "method": {"name": "r²SCAN", "program": "dft", "known_error": "On metals of V to Ni other than oxides and halides in our tests, it told rightly whether a magnet has a net moment or is an antiferromagnet in 82 of 96, made strong magnets' net moments 14% too large on average, and gave moments to 13 of 22 that have no magnetic order. Its competing phases and elements may have used any of our builds. Put on one zero, their energies agreed within 0.13 meV per atom in nine of ten, but about one magnetic run in fifty ended in another state."}, "notes": ["The moments are spins alone, and a site's is that within a sphere whose radius is about 0.4 of its atom's shortest bond.", "The values with spin–orbit coupling rest on a further run, with no atom moved and the spins started along c. All the others leave it out.", "r²SCAN puts the magnetic metals Cr, Fe and Co too low in energy beside many of their compounds, so one that has been made can seem unstable, most of all where that element is among its competing phases.", "Plain r²SCAN's moments in the antiferromagnetic metals that we tested were about right where the measured ones are large, but 1 to 2 μB too high where those are about 2 μB or less. Plain r²SCAN also gives moments, small or large, to many metals that have no magnetic order."], "caution": "Some of these results are doubtful; see the notes after them.", "values": {"magnetic_order": "antiferromagnetic", "kind_of_order_is_decided_in_this_method": true, "net_moment_μB_per_formula_unit": 0.0, "site_moments_μB": {"Fe": [1.99, -1.99], "Pt": [0.06, -0.06]}, "with_spin_orbit": {"sizes_of_spin_moments_μB": {"Fe": 1.99}}, "without_it_on_the_same_k_points": {"sizes_of_spin_moments_μB": {"Fe": 2.0}}, "list_of_orders": [{"order": "the ground state's order (spins opposed in all of the Fe–Fe pairs at 3.63 Å and none at 4.95 Å)", "energy_meV_per_magnetic_atom": -167}, {"order": "spins opposed in all of the Fe–Fe pairs at 3.63 Å and all at 4.95 Å", "energy_meV_per_magnetic_atom": -131}, {"order": "spins opposed in all of the Fe–Fe pairs at 3.63 Å and half at 4.95 Å", "energy_meV_per_magnetic_atom": -118}, {"order": "spins opposed in none of the Fe–Fe pairs at 3.63 Å and all at 4.95 Å (1.3 μB on Fe)", "energy_meV_per_magnetic_atom": -13.0}, {"order": "parallel spins (1.4 μB on Fe)", "energy_meV_per_magnetic_atom": 0}]}, "structure": {"cell": {"a": 4.935, "c": 3.685}, "sites": [["Y", "2e", 0, 0.5, 0.5], ["Fe", "1a", 0, 0, 0], ["Pt", "1c", 0.5, 0.5, 0], ["C", "1b", 0, 0, 0.5]], "relaxed_in": "r²SCAN", "starting_structure": "a calculated one from the Alexandria database"}, "ground_state": {"method": "r²SCAN", "program": "dft", "energy_above_hull_meV_per_atom": 62}, "notes_on_the_results": {"notes": ["By their coarse meshes of k-points, the list's energies can be several meV off.", "Spins are opposed in all of the Fe–Fe pairs at 3.69 Å and in none at 4.93 Å. The spins form alternating (001) layers, 3.7 Å apart.", "This is the lowest state found from 13 collinear starts. The list's distances and energies, per Fe, are from rougher runs with fewer k-points, on the structure relaxed from parallel spins. With the two compared states relaxed and with the full k-points, this state lies 187 meV per Fe below parallel spins. The list leaves out further states, from +36 up."]}}